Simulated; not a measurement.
{"formula": "SrY3Al8", "space_group": "R3m", "property": "electric field gradients and quadrupole couplings", "method": {"name": "r²SCAN", "program": "dft", "known_error": "In our tests on 74 crystals, 83 quadrupole couplings of various elements lay typically 10% from the measured ones, and within 25% four times in five, though small ones can be far off."}, "notes": ["The gradients are for atoms at rest. Vzz is the tensor's principal value of largest size. A coupling is the size of eQVzz/h, for the isotope's tabulated quadrupole moment Q (Stone, IAEA, INDC(NDS)-0833, 2021). A site's number counts its element's sites in the structure's order."], "caution": "Some of these results are doubtful; see the notes after them.", "structure": {"cell": {"a": 5.618, "c": 27.528}, "sites": [["Sr", "3a", 0, 0, 0], ["Y", "3a", 0, 0, 0.1249], ["Y", "3a", 0, 0, 0.5001], ["Y", "3a", 0, 0, 0.6252], ["Al", "3a", 0, 0, 0.3123], ["Al", "3a", 0, 0, 0.8125], ["Al", "9b", 0.1658, 0.8342, 0.3981], ["Al", "9b", 0.1681, 0.8319, 0.8938]], "relaxed_in": "r²SCAN", "starting_structure": "a calculated one from the Alexandria database"}, "values": {"sites": {"Sr": {"Vzz_1e21_V_per_m2": null}, "Y1": {"Vzz_1e21_V_per_m2": 2.91, "asymmetry": 0.0}, "Y2": {"Vzz_1e21_V_per_m2": 0.06, "asymmetry": 0.0}, "Y3": {"Vzz_1e21_V_per_m2": -2.71, "asymmetry": 0.0}, "Al1": {"Vzz_1e21_V_per_m2": 1.39, "asymmetry": 0.0, "Vzz_axis": "along c", "isotope": "27Al", "quadrupole_coupling_size_MHz": 4.92, "highest_NQR_line_MHz": 1.47}, "Al2": {"Vzz_1e21_V_per_m2": 0.84, "asymmetry": 0.0, "Vzz_axis": "along c", "isotope": "27Al", "quadrupole_coupling_size_MHz": 2.96, "highest_NQR_line_MHz": 0.889}, "Al3": {"Vzz_1e21_V_per_m2": 1.14, "asymmetry": 0.19, "Vzz_axis": "at 35° to its shortest bond (to Al)", "isotope": "27Al", "quadrupole_coupling_size_MHz": 4.05, "highest_NQR_line_MHz": 1.21}, "Al4": {"Vzz_1e21_V_per_m2": 1.08, "asymmetry": 0.11, "Vzz_axis": "at 33° to its shortest bond (to Al)", "isotope": "27Al", "quadrupole_coupling_size_MHz": 3.84, "highest_NQR_line_MHz": 1.15}}}, "ground_state": {"method": "r²SCAN", "program": "dft", "energy_above_hull_meV_per_atom": 31, "magnetic_order": "none"}, "notes_on_the_results": {"notes": ["In 10²¹ V/m², Vzz comes out as −0.05 (asymmetry 0.00) at Sr. That isn't given as a value, since it changes much with the k-points.", "By Löwdin's projections, Al1's p orbital along the axis of Vzz holds 0.64 electrons, and the two across it 0.81 each on average; Al3's p orbital along the axis of Vzz holds 0.65 electrons, and the two across it 0.82 each on average; Al4's p orbital along the axis of Vzz holds 0.65 electrons, and the two across it 0.82 each on average. These counts move charge from anions to cations, so they compare only between sites with like neighbours, and to about 0.03 electron. In our tests an imbalance of under 0.2 electron followed the gradient poorly.", "At Y1, Y2 and Y3, a coarser mesh of k-points may change the gradient by up to a quarter, or by 0.04 × 10²¹ V/m² where it is small."]}, "run_times": {"this_property": ["r²SCAN single point with electric field gradients (12 atoms, 864 k-points): 11 s on 16 vCPUs (AMD EPYC).", "r²SCAN single point with electric field gradients (12 atoms, 392 k-points): 19 s on 4 vCPUs (AMD EPYC).", "r²SCAN single point (12 atoms, 392 k-points): 21 s on 4 vCPUs (AMD EPYC).", "Together these used 5.6 vCPU-minutes."]}}